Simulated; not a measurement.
{"formula": "La(H2PO2)3", "space_group": "P-1", "property": "surface energy and band edges", "of": {"face": "(1 0 1)", "termination": "H (out of H2O), with PO at 1.26 Å, H at 1.45 Å, H at 1.76 Å, H at 1.99 Å, HO (out of H2O) at 2.33 Å and PO at 2.65 Å beneath it as cut"}, "method": {"name": "r²SCAN on a slab, with HSE06 for the band edges that are marked so", "program": "dft", "known_error": "In our tests on ten faces, ionisation energies were on average 0.4 eV off in HSE06 and 0.8 in r²SCAN, and up to 1.1 and 1.7 too low (MgO), and seven faces' affinities 0.3 and 0.4 eV off on average, and up to 0.9 and 1.2; the surface energy is untested."}, "notes": ["The cut isn't flat, but goes round some atoms.", "The cut breaks 2.9 La–O (2.59 Å) bonds per nm², for the two new faces together.", "The slab is bare and stoichiometric. A learned potential (PET-OMat) chose its cut and starting positions, from which r²SCAN relaxed it, with its middle held. A reconstruction may have been missed.", "The remaining notes are on the crystal's structure and ground state.", "The gap in r²SCAN is typically 20 to 30% too narrow, by our tests."], "structure": {"cell": {"a": 6.783, "b": 7.097, "c": 8.862, "alpha": 82.21, "beta": 74.59, "gamma": 71.83}, "sites": [["La", "2i", 0.2288, 0.4203, 0.1441], ["H", "2i", 0.1241, 0.8469, 0.6756], ["H", "2i", 0.1551, 0.9366, 0.8975], ["H", "2i", 0.2927, 0.8232, 0.3349], ["H", "2i", 0.2966, 0.4121, 0.5577], ["H", "2i", 0.3334, 0.0917, 0.5604], ["H", "2i", 0.399, 0.1401, 0.8107], ["P", "2i", 0.1784, 0.2785, 0.5628], ["P", "2i", 0.2204, 0.7756, 0.802], ["P", "2i", 0.3969, 0.8624, 0.1792], ["O", "2i", 0.0166, 0.2873, 0.7191], ["O", "2i", 0.0951, 0.3086, 0.4165], ["O", "2i", 0.1245, 0.612, 0.893], ["O", "2i", 0.2814, 0.0651, 0.1198], ["O", "2i", 0.4271, 0.6875, 0.0834], ["O", "2i", 0.4601, 0.7159, 0.7403]], "relaxed_in": "r²SCAN", "starting_structure": "a measured one from the Crystallography Open Database", "slab": {"atoms": 96, "thickness_A": 17.2, "surface_cell": {"a": 7.1, "b": 9.62, "gamma": 95.4}}}, "values": {"surface_energy_J_per_m2": 0.15, "ionisation_energy_eV": 6.64, "electron_affinity_eV": 1.11, "ionisation_energy_hse06_eV": 7.32, "electron_affinity_hse06_eV": 0.32, "gap_at_face_eV": 5.53, "tensile_surface_stress_averaged_over_directions_N_per_m": 0.2, "outer_atoms_move_out_from_slab_middle_A": {"H": 0.03}}, "ground_state": {"method": "r²SCAN", "program": "dft", "energy_above_hull_meV_per_atom": 48, "magnetic_order": "none"}, "run_times": {"this_property": ["The learned potential PET-OMat, first guess at the structure, which DFT may not use (32 atoms): 10 s on 4 vCPUs (AMD EPYC).", "The learned potential PET-OMat, screening and relaxations of candidate slabs, 4 runs: from 5.0 min (at most 128 atoms, 1 face) to 28 min (at most 128 atoms, 16 faces) on 16 vCPUs, summing to 49 min.", "r²SCAN relaxation in a fixed cell, 8 runs (cell with vacuum): from 17 s (64 atoms, 6 k-points, 7 steps) to 74 s (96 atoms, 6 k-points, 7 steps) on 16 vCPUs, summing to 5.6 min.", "r²SCAN single point, 15 runs: from 6 s (32 atoms, 36 k-points) to 50 s (96 atoms, 9 k-points, cell with vacuum) on 16 vCPUs (Intel Xeon), summing to 5.1 min.", "r²SCAN single point with band energies, 4 runs (96 atoms, 9 k-points, cell with vacuum): from 48 s to 88 s (both of those: bands at 20 k-points) on 16 vCPUs (Intel Xeon), summing to 4.2 min.", "r²SCAN single point with band energies, 2 runs (32 atoms, 18 k-points, bands at 1 k-point): 20 s each on 4 vCPUs (Intel Xeon).", "HSE06 single point with band energies (32 atoms, 18 k-points, bands at 2 k-points): 16 s on 16 vCPUs (Intel Xeon).", "HSE06 single point, 4 runs (64 atoms, 4 k-points, cell with vacuum): 47 to 96 s each on 16 vCPUs (Intel Xeon), summing to 4.5 min.", "Together these used 18 vCPU-hours.", "These runs were for 4 cuts of its faces together."]}}